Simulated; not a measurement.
{"formula": "ScPd7As2", "space_group": "I4/mmm", "property": "orbital make-up of the electronic states", "method": {"name": "r²SCAN, with Löwdin's projections of the states", "program": "our DFT code", "known_error": "In our tests on 61 crystals, our DFT code and VASP agreed within 0.05 eV on a centre and 1 point on a share nine times in ten, but another choice of orbitals often changes a share by 10 to 60% of itself, and typically moves a centre by 0.1 eV, or by 0.3 for an early metal's d and 0.7 for a metal's p."}, "notes": ["Our DFT code projects the states on free atoms' orbitals, made orthogonal by Löwdin's method, and our own script averages over energy, so counts and shares are approximate.", "A shell's centre is the mean energy of the middle 80% of its filled states, over all its element's atoms, and its marks are the means around their 10% and 90% points. Its count includes its share of the bonds, so a formally empty shell has one too.", "Energies are from the Fermi level, and states are counted down to −12 eV, or −17 for Sc 3d, As 4s and As 4p. A shell may have gaps between its marks, so its centre is a mean and needn't be a level. Weight in a distant band can pull a mark far out, and the centre too.", "Densities of states are of both spins, and are converged to about 5%, except beside narrow peaks and in dips. Those at the Fermi level are averaged over about 0.1 eV, so beside a steep edge they take in its tail.", "The rest of the states lies in shells that aren't named, such as most elements' outer s, or in no orbital, as between the atoms. Most metals' empty p shells aren't projected on, so their neighbours' counts and shares take in part of that weight.", "The d shell of Sc is wide enough to take in part of the neighbours' states, so its weight in the filled states and at the Fermi level can be too high."], "values": {"filled_shells": {"Sc 3d": {"electrons_per_atom": 1.6, "centre_eV": -2.88, "lower_mark_eV": -4.8, "upper_mark_eV": -0.7}, "Pd 4d": {"electrons_per_atom": 9.2, "centre_eV": -3.35, "lower_mark_eV": -5.2, "upper_mark_eV": -1.7}, "As 4s": {"electrons_per_atom": 1.6, "centre_eV": -12.27, "lower_mark_eV": -13.1, "upper_mark_eV": -4.5}, "As 4p": {"electrons_per_atom": 3.5, "centre_eV": -5.01, "lower_mark_eV": -6.6, "upper_mark_eV": -1.1}}, "states_at_the_fermi_level_per_eV_per_atom": 0.4, "mean_states_per_eV_per_atom_in_ranges_from_the_fermi_level": {"−1.5 to 0 eV": 0.46, "−0.3 to 0 eV": 0.34, "0 to 0.3 eV": 0.44, "0 to 1.5 eV": 0.41}, "shares_at_the_fermi_level_percent": {"Pd 4d": 50, "As 4p": 27, "Sc 3d": 5, "As 4s": 2, "the rest": 16}, "states_at_the_fermi_level_per_eV_per_atom_of_its_element": {"Sc 3d": 0.19, "Pd 4d": 0.29, "As 4s": 0.048, "As 4p": 0.54}}, "structure": {"cell": {"a": 4.025, "c": 20.128}, "sites": [["Sc", "2a", 0, 0, 0], ["Pd", "2b", 0, 0, 0.5], ["Pd", "4d", 0, 0.5, 0.25], ["Pd", "8g", 0, 0.5, 0.0989], ["As", "4e", 0, 0, 0.3282]], "relaxed_in": "r²SCAN", "starting_structure": "a calculated one from the Alexandria database"}, "ground_state": {"method": "r²SCAN", "program": "our DFT code", "energy_above_hull_meV_per_atom": 23, "magnetic_order": "none"}, "notes_on_the_results": {"notes": ["Within 1.5 eV of the Fermi level the density of states, per eV and atom and averaged over about 0.1 eV, is highest (0.91) at −1.45 eV. Within 1.5 eV of the Fermi level it is lowest (0.24) at +0.90 eV."]}, "run_times": {"this_property": ["Our DFT code, r²SCAN single point with density of states (10 atoms, 9×9×9 k-mesh, 17×17×17 k-mesh for the density of states): 35 s on 16 vCPUs (AMD EPYC)."]}}